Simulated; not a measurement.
{"formula": "Ba3Lu4O9", "space_group": "R32", "property": "Seebeck coefficient against doping and temperature", "of": {"carriers": "holes"}, "method": {"name": "Boltzmann equation at a constant relaxation time, on r²SCAN's bands with spin–orbit coupling", "program": "The DFT code and BoltzTraP2 26.3.1", "known_error": "In our only tests with gaps over 1 eV in r²SCAN, on three oxides and TiCoSb, whose gaps reach 2.2 eV, it fell short of all 14 measured coefficients, typically by a third. Our checks add no k-points between the lines that a note describes, so a value can occasionally be off by several times what they show, above all where many bands cross near an edge, as in a supercell."}, "notes": ["r²SCAN puts lutetium's filled 4f level too high, which may make the holes too heavy. In our tests on 66 wide-gap oxides of Lu, their conductivity mass in r²SCAN was typically 1.5 times that on HSE06's bands, and in 20 it was over twice that.", "Each mass is that of one parabolic band with as many holes and the same conductivity or Seebeck coefficient.", "The values without an axis are for grains of all orientations side by side.", "While one sign of carrier conducts, the coefficient depends on how the relaxation time changes with energy, and not on its length. The second set of values has scattering in proportion to the density of states, which in doped crystals missed measurements by more, nearly always falling short, and sometimes had the wrong sign.", "Doping only moves the Fermi level in the static crystal's bands, which is crude at 10²¹ per cm³. Phonon drag and polarons are left out, and whether the crystal can be so doped or so heated isn't calculated.", "The remaining notes are on the crystal's structure and ground state.", "The gap in r²SCAN is typically 20 to 30% too narrow, by our tests."], "caution": "Some of these results are doubtful; see the notes after them.", "structure": {"cell": {"a": 5.999, "c": 24.889}, "sites": [["Ba", "3a", 0, 0, 0], ["Ba", "6c", 0, 0, 0.4183], ["Lu", "6c", 0, 0, 0.157], ["Lu", "6c", 0, 0, 0.2819], ["O", "9d", 0.5498, 0, 0], ["O", "18f", 0.0121, 0.4611, 0.4436]], "relaxed_in": "r²SCAN", "starting_structure": "a calculated one from the Open Quantum Materials Database"}, "values": {"net_doping_per_cm3": [1e+18, 1e+19, 1e+20, 1e+21], "seebeck_coefficient_microvolt_per_K": {"300 K": [728, 530, 334, 154], "600 K": [818, 620, 422, 228], "900 K": [860, 661, 463, 267]}, "seebeck_coefficient_with_scattering_by_density_of_states_microvolt_per_K": {"300 K": [620, 422, 229, 75], "600 K": [753, 555, 358, 177], "900 K": [820, 622, 424, 234]}, "seebeck_coefficient_by_axis_microvolt_per_K": {"a": {"300 K": [750, 552, 355, 166], "600 K": [820, 622, 423, 227], "900 K": [852, 654, 456, 258]}, "c": {"300 K": [692, 494, 300, 129], "600 K": [814, 615, 418, 232], "900 K": [875, 676, 478, 285]}}, "conductivity_over_relaxation_time_1e18_per_ohm_m_s": {"300 K": [0.0034, 0.033, 0.32, 2.6], "600 K": [0.002, 0.02, 0.2, 1.8], "900 K": [0.0015, 0.015, 0.15, 1.5]}, "conductivity_over_relaxation_time_by_axis_1e18_per_ohm_m_s": {"a": {"300 K": [0.0031, 0.031, 0.3, 2.7], "600 K": [0.002, 0.02, 0.2, 1.9], "900 K": [0.0015, 0.015, 0.15, 1.5]}, "c": {"300 K": [0.0039, 0.039, 0.36, 2.5], "600 K": [0.0019, 0.019, 0.19, 1.7], "900 K": [0.0015, 0.015, 0.15, 1.5]}}, "fermi_level_below_the_valence_band_top_eV": {"300 K": [-0.16, -0.1, -0.04, 0.03], "600 K": [-0.38, -0.26, -0.14, -0.02], "900 K": [-0.63, -0.45, -0.27, -0.08]}, "conductivity_mass_in_electron_masses": {"300 K": [8.4, 8.4, 8.7, 11], "600 K": [14, 14, 14, 16], "900 K": [18, 18, 18, 19]}, "seebeck_mass_in_electron_masses": {"300 K": [6.1, 6.1, 6.2, 6.4], "600 K": [6.2, 6.2, 6.2, 6.1], "900 K": [5.7, 5.7, 5.7, 5.6]}, "highest_power_factor_over_relaxation_time_1e10_W_per_m_K2_s": {"300 K": 6.3, "600 K": 9.4, "900 K": 10}, "doping_at_that_power_factor_per_cm3": {"300 K": 7e+20, "600 K": 1e+21, "900 K": 1e+21}, "seebeck_coefficient_at_that_power_factor_microvolt_per_K": {"300 K": 177, "600 K": 228, "900 K": 267}, "gap_of_these_bands_eV": 3.41}, "ground_state": {"method": "r²SCAN", "program": "dft", "energy_above_hull_meV_per_atom": 8, "magnetic_order": "none"}, "notes_on_the_results": {"notes": ["The holes are so heavy that they may hop rather than move in bands, which the calculation assumes.", "The bands have a gap of 3.41 eV, against a gap of 3.60 eV without spin–orbit coupling.", "Within 0.3 eV of their top, the valence bands have maxima at Γ (one valley), at the zone-boundary point k = (0, 0, 1.5) (one valley, 0.02 eV lower), at Γ (one valley, shared by 2 bands, 0.12 eV lower), at the zone-boundary point k = (0, 0.5, 1) (3 valleys, with one spin, 0.25 eV lower) and further off at other points. Here k is in the reciprocal axes of the conventional cell. Valleys with a barrier of under 15 meV between them count as one. Where the coupling parts the spins, a valley that is named for a point may lie beside it. Where two bands cross, the interpolation can make the crossing look like a valley.", "The sums count the calculated bands' states within 1.2 eV of the band edges, with BoltzTraP2's limit on the Fermi function's argument (fd._FD_XMAX) set to 60. For the second set, our script finds the mean squared velocity at each energy in bins of 0.005 meV, on up to eight randomly shifted k-meshes.", "BoltzTraP2 interpolated the bands from 335 k-points that symmetry leaves distinct, and misses further points near the edges by about 1 meV. The crystal's lattice planes lie up to 8.3 Å apart, so each k-point near a band edge was put on a line of 16 across the zone, at right angles to those planes. As a check, the sums were repeated with lines of half as many, and with a Fourier series that is smoother from one line to the next, each time with other random shifts. That changes the given tables of Seebeck coefficients and conductivities by 1% or less, with a coefficient's size taken as at least 86 μV/K and at most 500.", "The highest power factor is sought among the dopings of 10¹⁷ to 10²¹ per cm³ that give the coefficient the carriers' own sign, and leave the Fermi level within 0.5 eV of the gap. At 600 and 900 K it is still rising at one of those limits.", "The remaining notes are on the crystal's structure and ground state.", "The crystal lies 8 meV per atom above another structure of this formula, one from the Materials Project in space group R3."]}, "run_times": {"this_property": ["r²SCAN+SOC single point with band energies, 5 runs (16 atoms, 49 k-points): from 24 s (bands at 12 k-points) to 4.4 min (bands at 130 k-points) on 16 vCPUs, summing to 10 min.", "BoltzTraP2, band interpolation and Boltzmann transport, 3 runs (16 atoms, 46 bands): from 81 s (211 irreducible k-points) to 1.8 min (335 irreducible k-points) on 4 vCPUs (Intel Xeon), summing to 4.7 min.", "BoltzTraP2, band interpolation and search for valleys (16 atoms, 46 bands, 81 irreducible k-points): 3 s on 4 vCPUs (AMD EPYC).", "Together these used 3.0 vCPU-hours."]}}